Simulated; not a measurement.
{"formula": "Y2CrCoSi2C", "space_group": "Cm", "property": "Bader charges", "method": {"name": "r²SCAN, with Bader's analysis of the density", "program": "our DFT code", "known_error": "In our tests on over 100 crystals, our DFT code's and VASP's mean charges of an element differed by 0.01 e in the median, and by about 0.3 e at most, in perchlorates, where our DFT code's match a calculation with all the electrons."}, "notes": ["Sites are numbered by element in the order of the structure's list, and are given only where an element's atoms differ by 0.05 e or more.", "A Bader charge is not an oxidation state: in a salt it's usually smaller, and in an alloy it also counts how the atoms share the space.", "Our own script averages the atoms' charges, and gives any maximum of the density on a bond between two like atoms of a non-metal or metalloid to those atoms.", "Electrons between the atoms, as in an electride, count as an atom's unless the density has a maximum there.", "The remaining notes are on the crystal's structure and ground state.", "r²SCAN puts the magnetic metals Cr, Fe and Co too low in energy beside many of their compounds, so one that has been made can seem unstable, most of all where that element is among its competing phases.", "r²SCAN can give a metal moments that are too large, or that the real one lacks, and can choose the wrong order."], "structure": {"cell": {"a": 10.698, "b": 3.916, "c": 6.84, "beta": 129.31}, "sites": [["Y", "2a", 0, 0, 0], ["Y", "2a", 0.1237, 0, 0.5843], ["Cr", "2a", 0.3619, 0, 0.1993], ["Co", "2a", 0.7651, 0, 0.3838], ["Si", "2a", 0.4011, 0, 0.5829], ["Si", "2a", 0.7073, 0, 0.9909], ["C", "2a", 0.5626, 0, 0.2924]], "relaxed_in": "r²SCAN", "starting_structure": "a calculated one from the Open Quantum Materials Database"}, "values": {"mean_charges_e": {"Y": 1.72, "Cr": 0.51, "Co": -0.42, "Si": -0.96, "C": -1.59}, "charges_of_unlike_sites_e": {"Si1": -0.82, "Si2": -1.11}, "mean_basin_volumes_Å3": {"Y": 14.7, "Cr": 12.2, "Co": 14.2, "Si": 20.6, "C": 13.8}}, "ground_state": {"method": "r²SCAN", "program": "our DFT code", "energy_above_hull_meV_per_atom": 11, "magnetic_order": "ferrimagnetic"}, "run_times": {"this_property": ["Our DFT code, r²SCAN single point with Bader charges (7 atoms, 1,152 k-points, spin-polarised): 1.8 min on 16 vCPUs (AMD EPYC)."]}}